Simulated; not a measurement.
{"formula": "Ca2MnNbO6", "space_group": "P2_1/m", "property": "magnetic ordering temperature, exchange couplings and magnons", "method": {"name": "r²SCAN+U (U = 1.7 eV on Mn) fit to collinear orders' energies, with a classical Monte Carlo", "program": "The DFT code and UppASD 6.0.2", "known_error": "On oxides and fluorides with a U it was mostly too low, and came within a quarter of the measured ordering temperature for 7 of 9 in our first test but only 1 of 11 in a second, where it gave 0.1 to 2 times the measured one, and it was far too high for a ferromagnetic iodide."}, "notes": ["The couplings are from the energies of collinear orders, with the relaxed crystal held. 17 runs were made, in cells of up to 40 atoms. The k-meshes have 40 to 90 points.", "The magnons are from linear spin-wave theory without anisotropy.", "The Curie–Weiss temperature is much rougher than an ordering temperature, and can have the wrong sign where couplings compete.", "A coupling's neighbours are the number of such pairs that an atom of its first site has, on average.", "With the same couplings, quantum spins S would have mean-field and Curie–Weiss temperatures (S + 1)/S times as large as these classical ones.", "With a U the couplings and magnons may still be too strong. Classical spins order too low, which can hide that in the temperature.", "The remaining notes are on the crystal's structure and ground state.", "In our tests on oxides, the gap in r²SCAN with a U missed measured ones by 0.5 eV on average, and was about as often too wide as too narrow.", "r²SCAN+U can choose the wrong magnetic order, or give one to a crystal that really has none."], "caution": "Some of these results are doubtful; see the notes after them.", "structure": {"cell": {"a": 5.452, "b": 7.629, "c": 5.677, "beta": 93.92}, "sites": [["Ca", "2e", 0.0063, 0.25, 0.4319], ["Ca", "2e", 0.4829, 0.25, 0.9514], ["Mn", "2a", 0, 0, 0], ["Nb", "2d", 0.5, 0, 0.5], ["O", "2e", 0.5985, 0.25, 0.5295], ["O", "2e", 0.908, 0.25, 0.0244], ["O", "4f", 0.2188, 0.0477, 0.6853], ["O", "4f", 0.2959, 0.0479, 0.2015]], "relaxed_in": "r²SCAN+U (U = 1.7 eV on Mn)", "starting_structure": "a calculated one from the Open Quantum Materials Database"}, "values": {"neel_temperature_K": 37, "mean_field_temperature_K": 69, "curie_weiss_temperature_K": 44, "model_keeps_the_order": true, "magnon_bandwidth_meV": 15, "fastest_magnon_speed_km_per_s": 2.2, "slowest_magnon_speed_km_per_s": 0.57, "mean_spins_with_what_they_induce_μB": {"Mn": 4.0}, "chief_couplings": [{"pair": "Mn–Mn", "distance_Å": 3.81, "neighbours": 2, "spins": "parallel", "J_meV": 6.73}, {"pair": "Mn–Mn", "distance_Å": 5.68, "neighbours": 2, "spins": "opposed", "J_meV": -0.63}, {"pair": "Mn–Mn", "distance_Å": 7.6, "neighbours": 2, "spins": "opposed", "J_meV": -0.98}, {"pair": "Mn–Mn", "distance_Å": 7.63, "neighbours": 2, "spins": "parallel", "J_meV": 0.58}]}, "ground_state": {"method": "r²SCAN+U", "program": "dft", "energy_above_hull_meV_per_atom": 14, "magnetic_order": "antiferromagnetic"}, "notes_on_the_results": {"notes": ["They are fitted to E = −Σ J e·e over pairs of unit vectors, so a positive J favours parallel spins. There are 7 couplings, out to 7.6 Å, which take in those of longer bonds. Of the couplings, 3 are too small to tell from none, and taken as none. The fit misses the energies by 0.19 meV per spin, where those energies span 17 meV per spin. So large a misfit could hide weak couplings that matter, so the results are rough.", "All of one atom's couplings add up to: Mn +17.8 meV. In such a sum each counts as positive where it favours this order. In the model, parallel spins lie 3.2 meV per spin above this order, with the structure held.", "In the model this order is stable against every small turn, so no spiral, canting or other order lies lower."]}, "run_times": {"this_property": ["r²SCAN+U single point, 17 runs (spin-polarised): from 13 s (20 atoms, 90 k-points) to 1.9 min (40 atoms, 45 k-points) on 16 vCPUs, summing to 9.3 min.", "UppASD, classical Heisenberg Monte Carlo temperature scan with the model's ground state and spin waves (4 spins and 16 couplings per cell, supercells of some thousands of spins): 22 s on 16 vCPUs (AMD EPYC).", "Together these used 2.6 vCPU-hours."]}}